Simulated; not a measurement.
{"formula": "LaRh3In2", "space_group": "P6/mmm", "property": "optical response and colour of a metal", "method": {"name": "r²SCAN", "program": "dft", "known_error": "In our tests on 21 metals, its reflectance near 633 nm missed the measured one by 4 percentage points in the median, but by 19 to 28 in copper, TiN and AuAl₂, and in an earlier test by 38 in VN."}, "notes": ["The spectrum is that of independent particles, without local fields or spin–orbit coupling. The free electrons' damping isn't calculated, but taken as 0.1 eV. The transitions between bands are smeared by 0.1 eV, and their lifetimes, which would smooth peaks and dips, are left out.", "A reflectance is a flat surface's at normal incidence, and the colour is that of its mirror reflection in daylight. They and ε are means over polarisations. The film is free-standing and has that mean ε, and the sunlight is AM1.5G. The sphere is far smaller than the wavelength, and a value for a range is a mean over photon energy. The dip is the lowest clear local minimum from 390 to 750 nm, and its place is only rough.", "r²SCAN misplaces the f levels of La, so the transitions from or to them are unreliable.", "The lowest plasmon is taken as the first energy at which ε₁ rises through zero with an ε₂ under 2, or under 5 if that zero is sharp. The strongest peak of energy loss can lie far higher. Over 8 eV ε₁ often grazes zero, so the plasmon can be many eV wide, and another zero could have counted. Its energy hasn't been tested against measurement."], "caution": "The crystal's structure or ground state is in some doubt; see the notes after the results.", "structure": {"cell": {"a": 5.747, "c": 4.345}, "sites": [["La", "1a", 0, 0, 0], ["Rh", "3f", 0.5, 0, 0], ["In", "2d", "1/3", "2/3", 0.5]], "relaxed_in": "r²SCAN", "starting_structure": "a guess, made by putting other elements into another crystal's structure, and relaxing or resizing it with learned potentials"}, "values": {"unscreened_plasma_energy_of_free_electrons_eV": 4.93, "least_unscreened_plasma_energy_over_polarisations_eV": 3.74, "polarisation_of_plasmon_and_onset": "along c", "lowest_plasmon_eV": 9.78, "interband_onset_eV": null, "reflectance_percent": {"450 nm": 49, "550 nm": 57, "633 nm": 54, "650 nm": 55}, "permittivity_at_633_nm": {"ε1": 0.09, "ε2": 13}, "dip_in_reflectance": {"wavelength_nm": 600, "reflectance_percent": 53}, "interband_ε2": {"0.5 eV": 17, "0.75 eV": 13, "1 eV": 24, "1.25 eV": 19, "1.5 eV": 17, "2 eV": 12, "3 eV": 9.6, "5 eV": 10}, "colour_CIELAB": {"L*": 79, "a*": -5, "b*": 5, "C*": 7}, "sunlight_absorbed_by_an_opaque_piece_percent": 44, "daylight_through_a_10_nm_film_percent": 31, "width_of_hyperbolic_range_eV": 0.0, "absorption_of_a_small_sphere_in_water_um2_per_um3": {"400 to 700 nm": 21, "700 to 1350 nm": 5.2}, "mean_interband_ε2_from_800_to_2500_nm": 18}, "ground_state": {"method": "r²SCAN", "program": "dft", "energy_above_hull_meV_per_atom": 0, "magnetic_order": "none"}, "notes_on_the_results": {"notes": ["The free electrons' plasma energy is 4.93 eV (3.7 across c and 6.7 along c). The plasmon is given for light polarised along c, where the crystal conducts best. That polarisation's ε₁ first rises through zero at 3.27 eV, but with an ε₂ of 4.7 that is too damped to count as a plasmon. With such a loss a zero counts only if its width is under a fifth of its energy, and this one's width is 1.41 eV. The lowest zero that is sharp, or has little loss, is the plasmon at 9.78 eV.", "Up to 8 eV, the mean ε₂ of the transitions between bands has local peaks of 26 at 1.1 eV, 16 at 2.3 eV and 13 at 4.3 eV. For light polarised along c, the ε₂ of the transitions between bands is already over 1 at 0.3 eV, the lowest energy that is looked at, so no onset is given. A clear window, in which it stays under 1 just above the plasmon, is looked for only where the plasmon lies under 5 eV.", "At 633 nm, by axis, ε is 7.2 + 14i across c and −14 + 9.6i along c. Depending on the polarisation, it reflects 43% across c and 76% along c, a contrast of 34 points by the unrounded values.", "Between 0.5 and 5 eV, a small sphere of it in water absorbs with its most prominent peak at 3.07 eV, where its cross-section for each volume is 39 μm² per μm³ and ε is −2.0 + 4.3i for the polarisation that absorbs most. By 5 eV that cross-section has risen further, to 57. The sphere's plasmon needs ε₁ near −3.5 and a small ε₂.", "From 0.84 eV to 3.26 eV, ε₁ is negative for one polarisation and positive for another, and that is the widest of several such stretches. But to count as hyperbolic it has to be larger in size than ε₂ in both, and no such range is 0.05 eV wide. Within that stretch it comes nearest at 2.12 eV, where ε is 10 + 15i across c and −12 + 8.8i along c.", "The remaining notes are on the crystal's structure and ground state.", "Learned potentials relaxed some other structures of this formula and put them higher, and DFT didn't calculate them, so one may still be lower."]}, "run_times": {"this_property": ["r²SCAN single point with independent-particle optics (6 atoms, 640 k-points, 63 empty bands): 8.8 min on 4 vCPUs (AMD EPYC)."]}}